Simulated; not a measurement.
{"formula": "Mg2Pt3Zn4", "space_group": "C2/m", "property": "relaxed structure and formation energy", "method": {"name": "r²SCAN", "program": "our DFT code", "known_error": "On alloys and other crystals with few anions or none in our tests, it missed measured formation enthalpies by 0.05 eV per atom and volumes by 1.5% on average. Its competing phases and elements may have used any of our builds. Put on one zero, their energies agreed within 0.13 meV per atom in nine of ten, but about one magnetic run in fifty ended in another state."}, "notes": ["A learned potential took the relaxation's first steps, and DFT finished it. No distortion of lower symmetry was looked for, except any that an order of spins or orbitals brings, so the crystal may be unstable against one.", "The values with spin–orbit coupling rest on a further run, with no atom moved. All the others leave it out. In our tests on six compounds, our DFT code and VASP differed by 0.01 eV per atom on average in the coupling's effect on the formation energy.", "The hull is built from a list of measured and predicted phases of these elements, in the same method. Most of those were relaxed by a learned potential and then loosely by DFT, which in a few left the potential's cell as it was.", "In our tests the cohesive energies of 22 transition metals missed by 0.4 eV per atom on average, and a compound carries its elements' errors in proportion.", "The states at the Fermi level are averaged over about 0.1 eV.", "A label such as Pt1 counts that element's sites, in the structure's order.", "The formation energy is relative to hcp Mg, fcc Pt and hcp Zn.", "Our list of phases has no other structure of this formula, so none was compared."], "structure": {"cell": {"a": 8.802, "b": 3.915, "c": 8.216, "beta": 109.98}, "sites": [["Mg", "4i", 0.3368, 0, 0.7714], ["Pt", "2a", 0, 0, 0], ["Pt", "4i", 0.3308, 0, 0.4258], ["Zn", "4i", 0.0063, 0, 0.3445], ["Zn", "4i", 0.3307, 0, 0.1056]], "relaxed_in": "r²SCAN", "before_relaxation": {"source": "a calculated one from the Alexandria database", "space_group": "C2/m", "cell": {"a": 8.972, "b": 3.92, "c": 8.347, "beta": 110.66}, "sites": [["Mg", "4i", 0.3367, 0, 0.7714], ["Pt", "2a", 0, 0, 0], ["Pt", "4i", 0.3309, 0, 0.4278], ["Zn", "4i", 0.0061, 0, 0.3445], ["Zn", "4i", 0.3313, 0, 0.1073]]}}, "values": {"formation_energy_eV_per_atom": -0.575, "energy_above_hull_meV_per_atom": 52, "cohesive_energy_eV_per_atom": 3.5, "band_gap_eV": 0.0, "states_at_fermi_level_per_eV_per_atom": 0.29, "unenhanced_sommerfeld_coefficient_mJ_per_K2_per_mol_of_atoms": 0.67, "density_g_per_cm3": 11.18, "volume_Å3_per_atom": 14.78, "magnetic_order": "none", "formation_energy_with_spin_orbit_eV_per_atom": -0.552, "band_gap_with_spin_orbit_eV": 0.0, "states_at_fermi_level_with_spin_orbit_per_eV_per_atom": 0.29, "dimensions_of_bonding": 3, "is_polar": false, "nearest_neighbours_Å": {"Zn–Zn": 2.59, "Pt–Zn": 2.63, "Mg–Pt": 2.65}, "neighbours": {"Mg": "5 Pt (2 at 2.65, 2 at 2.75 and 1 at 2.82 Å) and 7 Zn (3 at 2.75, 1 at 2.76 and 3 at 2.84 Å) [cuboctahedron]", "Pt1": "8 Zn (2 at 2.74, 4 at 2.77 and 2 at 2.81 Å) and 4 Mg at 2.75 Å [cuboctahedron]", "Pt2": "6 Zn at 2.63 to 2.76 Å, 3 Mg (2 at 2.65 and 1 at 2.82 Å) and 3 Pt (1 at 2.81 and 2 at 2.92 Å) [cuboctahedron]", "Zn1": "3 Zn (1 at 2.59 and 2 at 2.83 Å), 6 Pt at 2.70 to 2.81 Å and 3 Mg (2 at 2.75 and 1 at 2.84 Å) [cuboctahedron]", "Zn2": "4 Pt (1 at 2.63, 1 at 2.74 and 2 at 2.77 Å), 4 Zn (2 at 2.68 and 2 at 2.83 Å) and 4 Mg (1 at 2.75, 1 at 2.76 and 2 at 2.84 Å) [cuboctahedron]"}, "shortest_distances_of_other_pairs_Å": {"Mg–Mg": 3.87}, "lowest_mixture_of_other_formulas": [{"formula": "Mg2Pt2Zn", "space_group": "Immm", "share_of_atoms": 0.556, "formation_energy_eV_per_atom": -0.775, "structure_is_from": "Alexandria"}, {"formula": "PtZn3", "space_group": "I4/mmm", "share_of_atoms": 0.444, "formation_energy_eV_per_atom": -0.441, "structure_is_from": "the Materials Project"}], "energy_above_that_mixture_meV_per_atom": 52}, "notes_on_the_results": {"notes": ["No lower state came from starting with parallel spins."]}, "run_times": {"relaxation_and_ground_state": ["The learned potential PET-MAD, first guess at the structure, which DFT may not use (9 atoms): 11 s on 4 vCPUs (AMD EPYC).", "Our DFT code, r²SCAN single point, 4 runs (9 atoms): from 11 s (72 k-points, spin-polarised) to 21 s (240 k-points, spin-polarised, light settings) on 4 vCPUs (AMD EPYC), summing to 64 s.", "Our DFT code, r²SCAN single point (9 atoms, 675 k-points): 7 s on 16 vCPUs (AMD EPYC).", "Our DFT code, r²SCAN relaxation, 2 runs (9 atoms): 16 s (288 k-points, 8 steps) and 17 s (675 k-points, 5 steps) on 16 vCPUs (AMD EPYC).", "Our DFT code, r²SCAN single point with band energies (9 atoms, 320 k-points, bands at 482 k-points): 15 s on 16 vCPUs (AMD EPYC).", "Our DFT code, r²SCAN single point with density of states (9 atoms, 144 k-points, 1,152-point k-mesh for the density of states): 11 s on 16 vCPUs (AMD EPYC).", "Our DFT code, r²SCAN+SOC single point with density of states (9 atoms, 144 k-points, 1,152-point k-mesh for the density of states): 35 s on 16 vCPUs (Intel Xeon).", "Together these used 32 vCPU-minutes."]}}